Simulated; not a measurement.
{"material": "amorphous SiO₂/largely crystalline HfO₂ with an oxide layer of Sn", "family": "dipole layers between amorphous silica and largely crystalline hafnia", "design": {"dopant": "Sn", "codopant": null, "share": 50}, "added_cations_1e14_per_cm2": {"Sn": 7.26}, "method": "Learned potentials made this structure. NEP89 quenched the two films, and PET-MAD relaxed them, and then, with every mass set to 25 u, melted the middle of the stack at 5000 K, held it at 3200 K for 4.5 ps, cooled it to 1400 K in 9 ps and then to 100 K, and relaxed it. r²SCAN at 500 eV (PAW, Γ point, dipole correction) then relaxed it for up to 12 steps, towards 0.12 eV/Å. Atoms tagged 0 stayed where the potentials put them, and those tagged 2 moved as one body. The undoped stacks' and crystalline oxides' values were calculated beforehand in the DFT code, with the same PAW files. A threshold shift is the vacuum step of a blank, which is the same stack with a layer of HfO₂, less this stack's.", "check_against_measurements": "This method missed its check: for six elements, differences between mean shifts were 0.32 V off, where 0.25 was allowed and predicting no change gives 0.44. That supports a large change's direction, and not its size. The other quantities are unchecked. No measured shift was compared for Sn.", "limits": "There is no silicon channel, gate metal or fixed charge, and the layer was put at the interface by hand. The potentials have no explicit long-range electrostatics. PET-MAD's energies favour large dipoles more than r²SCAN's do, so it probably exaggerates differences between layers. The slab's free faces can set its gap. The melt's height is fixed by an assumed volume for each oxide, which the added thickness mostly repeats.", "note": "This is one small glass. Its step scatters from glass to glass by 0.6 to 1.2 V, depending on the layer, so only the mean of many is a prediction. A state's shares are as the DFT code divides it among the atoms, and another division would give other shares.", "zero_of_the_shifts": "The blank only adds HfO₂ to HfO₂, which should shift nothing, yet its vacuum step lies 0.26 ± 0.05 V from that of the stack with no layer, for an unknown cause. So the zero of these shifts is unsure by about that much, and those from the blank were mostly more negative than the measured ones. This layer's mean shift is negative from the blank and positive from the stack with no layer, so the calculation doesn't show which way it moves a threshold.", "threshold_shift_of_all_cells_V": {"mean": -0.005, "standard_error": 0.066, "cells": 121, "mean_from_the_stack_with_no_layer": 0.246}, "r2SCAN": {"vacuum_step_hafnia_less_silica_eV": -1.05, "slab_gap_eV": 2.489, "highest_filled_state_shares": {"Si": 0.0, "O": 0.95, "Hf": 0.04, "Sn": 0.01}, "lowest_empty_state_shares": {"Si": 0.03, "O": 0.59, "Hf": 0.04, "Sn": 0.34}, "threshold_shift_V": -0.971, "largest_force_left_eV_per_angstrom": 0.607, "dopants": {"Sn": {"effective_coordination_number": 4.65, "oxygen_bond_angstrom": 2.01, "share_of_its_oxygens_on_Si": 0.42, "share_of_its_oxygens_on_Hf": 0.55}}, "Si_O_Si_bridges": 38, "oxygens_on_one_Si": 20, "O_O_bonds": 0}, "structure_from_the_learned_potentials": {"cell_angstrom": [10.5, 10.5, 29.0], "elements": "Si O O Si O O Si O O O O O O O O O O O Si Si O Si O O O O Si Si O O Si O O Si Si O Si O Si Si O O O O Si Si O O O O O O O Si Si O O O Si Si Si O O Si O O O Si O O O Si O Hf Hf O Hf O O O Hf O O Hf O O O O O O Hf Hf Hf O O O O Hf O Hf Hf O O Hf Hf O O Hf O Hf Hf O Hf O Hf O Hf O O O O O Hf O O Hf O O O Hf O O O O O O O O O O O Hf O Hf O O Sn O O Sn O O Sn Sn O O Sn Sn Sn O O O O O O O O Sn", "tags": "110110010111001001101111011001000100010100000111100100100011011010001010111222122112212221121211222211121221122221121111221122121121211221221112111111111111111111111111", "positions_angstrom": [[5.186, 9.097, 10.787], [3.527, 6.725, 9.655], [6.627, 9.704, 5.302], [8.53, 1.098, 10.666], [0.964, 2.243, 12.883], [6.718, 4.893, 7.496], [4.509, 2.993, 8.209], [5.876, 2.944, 9.06], [7.6, 8.615, 7.594], [7.352, 2.046, 11.155], [6.069, 3.901, 12.986], [3.892, 8.445, 18.571], [5.556, 5.339, 5.158], [1.045, 4.351, 5.819], [4.196, 9.898, 9.801], [8.348, 3.036, 8.159], [1.243, 9.675, 5.433], [7.575, 4.727, 10.08], [0.63, 5.984, 11.051], [0.204, 8.68, 6.209], [4.139, 8.18, 11.67], [4.841, 4.913, 13.261], [0.589, 9.826, 13.102], [2.064, 6.29, 11.806], [4.457, 6.346, 7.278], [7.916, 0.071, 9.569], [3.537, 6.694, 11.264], [7.862, 9.688, 6.379], [9.864, 2.401, 6.122], [0.524, 4.434, 10.487], [4.021, 10.445, 8.318], [7.293, 3.114, 5.711], [2.915, 6.08, 5.185], [0.65, 2.935, 9.774], [3.371, 5.82, 8.341], [4.822, 3.277, 6.629], [7.117, 3.914, 8.739], [9.057, 8.325, 9.764], [1.555, 5.878, 6.075], [3.871, 6.867, 19.075], [3.652, 4.265, 8.758], [3.831, 10.454, 5.198], [1.917, 5.953, 7.656], [3.85, 1.557, 8.408], [6.113, 4.17, 6.157], [9.575, 10.264, 13.479], [6.389, 8.41, 9.962], [8.631, 8.983, 13.971], [5.876, 10.059, 11.905], [1.891, 1.73, 6.051], [5.171, 9.845, 7.337], [9.816, 1.995, 10.151], [8.015, 0.734, 6.867], [0.844, 2.901, 6.555], [2.134, 1.056, 16.575], [9.223, 9.119, 5.701], [2.683, 10.059, 7.483], [0.941, 3.118, 8.169], [0.138, 8.506, 9.394], [7.714, 8.983, 9.193], [2.395, 0.167, 5.996], [3.451, 4.12, 13.513], [5.024, 7.134, 20.246], [8.362, 2.306, 6.688], [9.101, 0.334, 12.003], [4.749, 7.971, 5.279], [0.517, 7.113, 5.817], [4.431, 6.442, 5.664], [0.644, 7.011, 9.797], [0.293, 8.938, 7.816], [0.895, 9.646, 10.24], [5.069, 9.499, 5.738], [1.728, 2.016, 15.293], [6.246, 5.249, 19.634], [9.262, 0.996, 16.772], [3.71, 8.973, 22.022], [4.828, 7.225, 22.311], [6.193, 0.222, 23.783], [3.371, 1.914, 17.264], [3.709, 5.479, 22.023], [4.826, 0.224, 22.308], [7.594, 10.265, 19.634], [2.856, 6.991, 16.479], [7.491, 8.968, 23.412], [3.71, 1.976, 22.021], [7.154, 0.825, 15.9], [8.961, 5.471, 22.023], [6.237, 1.968, 21.825], [8.636, 0.218, 23.834], [0.198, 5.362, 17.811], [4.024, 8.589, 16.532], [2.243, 8.972, 23.416], [9.169, 8.75, 19.211], [3.386, 3.726, 23.835], [5.591, 9.853, 17.512], [9.01, 3.729, 13.169], [8.635, 3.716, 23.832], [4.825, 3.727, 22.309], [8.64, 7.22, 23.84], [7.488, 1.967, 23.409], [3.521, 2.335, 19.348], [7.391, 7.694, 19.281], [5.157, 5.888, 14.487], [2.24, 1.974, 23.411], [6.53, 5.627, 15.942], [0.944, 3.724, 23.785], [8.962, 8.968, 22.022], [1.522, 9.453, 19.791], [9.564, 0.929, 14.634], [10.08, 7.22, 22.314], [10.076, 3.719, 22.309], [0.991, 8.963, 21.831], [7.491, 5.469, 23.412], [4.931, 3.765, 20.24], [6.886, 1.685, 19.825], [3.392, 7.226, 23.842], [8.964, 3.899, 18.325], [4.692, 5.723, 18.287], [10.225, 10.276, 20.177], [9.436, 3.044, 16.343], [6.239, 8.966, 21.827], [6.198, 7.22, 23.785], [10.294, 3.07, 14.461], [7.521, 3.692, 19.866], [6.194, 3.723, 23.783], [2.24, 5.475, 23.414], [8.707, 9.472, 17.157], [0.987, 1.968, 21.827], [5.99, 3.671, 16.015], [5.485, 1.903, 16.438], [6.238, 5.47, 21.827], [8.478, 1.902, 18.389], [0.988, 5.468, 21.829], [10.134, 7.146, 20.211], [7.466, 5.194, 17.848], [3.386, 0.226, 23.833], [8.96, 1.967, 22.019], [2.497, 0.626, 19.571], [0.949, 7.219, 23.79], [0.945, 0.224, 23.784], [0.534, 8.698, 18.324], [5.939, 9.089, 19.525], [5.146, 0.379, 20.239], [10.076, 0.218, 22.31], [2.382, 6.808, 19.657], [5.578, 2.147, 18.409], [2.826, 2.329, 13.665], [1.824, 1.995, 10.38], [4.544, 1.525, 14.536], [4.732, 10.385, 13.423], [4.638, 5.689, 11.841], [2.828, 10.128, 16.166], [1.209, 0.537, 11.597], [0.995, 5.379, 19.735], [9.923, 6.329, 12.119], [5.256, 9.192, 14.85], [9.466, 7.086, 13.885], [6.991, 9.297, 16.145], [7.616, 3.838, 11.842], [10.07, 4.006, 20.023], [6.055, 7.533, 16.516], [0.768, 4.732, 14.875], [3.097, 0.611, 12.536], [2.303, 3.828, 19.382], [0.283, 7.569, 15.204], [0.69, 0.886, 17.267], [8.081, 6.093, 14.827], [1.116, 6.129, 16.221]]}, "structure_after_r2SCAN": {"cell_angstrom": [10.5, 10.5, 29.0], "elements": "Si O O Si O O Si O O O O O O O O O O O Si Si O Si O O O O Si Si O O Si O O Si Si O Si O Si Si O O O O Si Si O O O O O O O Si Si O O O Si Si Si O O Si O O O Si O O O Si O Hf Hf O Hf O O O Hf O O Hf O O O O O O Hf Hf Hf O O O O Hf O Hf Hf O O Hf Hf O O Hf O Hf Hf O Hf O Hf O Hf O O O O O Hf O O Hf O O O Hf O O O O O O O O O O O Hf O Hf O O Sn O O Sn O O Sn Sn O O Sn Sn Sn O O O O O O O O Sn", "tags": "110110010111001001101111011001000100010100000111100100100011011010001010111222122112212221121211222211121221122221121111221122121121211221221112111111111111111111111111", "positions_angstrom": [[5.204, 9.08, 10.758], [3.548, 6.713, 9.663], [6.627, 9.704, 5.302], [8.569, 0.99, 10.656], [1.118, 2.131, 12.822], [6.718, 4.893, 7.496], [4.509, 2.993, 8.209], [5.874, 2.95, 9.065], [7.6, 8.615, 7.594], [7.41, 1.921, 11.205], [6.121, 3.85, 12.854], [4.207, 7.893, 18.234], [5.556, 5.339, 5.158], [1.045, 4.351, 5.819], [4.195, 9.847, 9.772], [8.348, 3.036, 8.159], [1.243, 9.675, 5.433], [7.614, 4.669, 10.097], [0.646, 5.861, 10.978], [0.204, 8.68, 6.209], [4.102, 8.188, 11.674], [4.872, 4.799, 13.205], [0.677, 9.537, 12.965], [2.049, 6.244, 11.767], [4.457, 6.346, 7.278], [7.915, 0.004, 9.553], [3.525, 6.678, 11.272], [7.862, 9.688, 6.379], [9.864, 2.401, 6.122], [0.607, 4.302, 10.472], [4.021, 10.445, 8.318], [7.293, 3.114, 5.711], [2.915, 6.08, 5.185], [0.672, 2.82, 9.752], [3.371, 5.82, 8.341], [4.822, 3.277, 6.629], [7.117, 3.914, 8.739], [9.063, 8.245, 9.744], [1.555, 5.878, 6.075], [4.204, 6.293, 18.626], [3.652, 4.265, 8.758], [3.831, 10.454, 5.198], [1.917, 5.953, 7.656], [3.85, 1.557, 8.408], [6.113, 4.17, 6.157], [9.671, 9.962, 13.366], [6.386, 8.346, 9.945], [8.718, 8.702, 13.924], [5.827, 10.02, 11.904], [1.891, 1.73, 6.051], [5.171, 9.845, 7.337], [9.809, 1.926, 10.107], [8.015, 0.734, 6.867], [0.844, 2.901, 6.555], [2.472, 0.486, 16.133], [9.223, 9.119, 5.701], [2.683, 10.059, 7.483], [0.941, 3.118, 8.169], [0.142, 8.397, 9.362], [7.72, 8.921, 9.194], [2.395, 0.167, 5.996], [3.503, 3.937, 13.313], [5.296, 6.486, 19.864], [8.362, 2.306, 6.688], [9.229, 0.142, 11.901], [4.749, 7.971, 5.279], [0.517, 7.113, 5.817], [4.431, 6.442, 5.664], [0.615, 6.88, 9.72], [0.293, 8.938, 7.816], [0.963, 9.482, 10.196], [5.069, 9.499, 5.738], [2.056, 1.778, 15.173], [6.525, 4.614, 19.342], [9.611, 0.468, 16.512], [4.033, 8.354, 21.669], [5.151, 6.606, 21.958], [6.516, -0.397, 23.43], [3.707, 1.095, 17.042], [4.032, 4.859, 21.669], [5.148, -0.395, 21.955], [7.874, 9.681, 19.335], [3.068, 6.627, 16.283], [7.814, 8.348, 23.058], [4.033, 1.357, 21.667], [7.483, 0.372, 15.65], [9.284, 4.852, 21.67], [6.56, 1.349, 21.472], [8.958, -0.401, 23.48], [0.53, 4.81, 17.662], [4.404, 8.09, 16.164], [2.566, 8.353, 23.062], [9.376, 8.128, 18.869], [3.709, 3.107, 23.482], [5.841, 9.448, 17.141], [9.1, 3.523, 13.163], [8.958, 3.097, 23.479], [5.148, 3.108, 21.955], [8.963, 6.601, 23.486], [7.811, 1.348, 23.056], [3.909, 1.415, 19.104], [7.646, 7.124, 18.974], [5.157, 5.584, 14.563], [2.563, 1.355, 23.058], [6.652, 5.161, 15.88], [1.267, 3.105, 23.431], [9.285, 8.348, 21.669], [1.78, 8.581, 19.425], [9.778, 0.677, 14.45], [10.402, 6.6, 21.961], [10.398, 3.1, 21.956], [1.314, 8.344, 21.478], [7.813, 4.849, 23.058], [5.241, 3.16, 19.892], [7.261, 1.128, 19.504], [3.715, 6.607, 23.488], [9.303, 3.385, 18.105], [5.078, 5.19, 17.809], [10.574, 9.581, 19.702], [9.824, 2.581, 16.23], [6.562, 8.347, 21.474], [6.521, 6.601, 23.432], [10.499, 2.981, 14.374], [7.874, 3.131, 19.626], [6.517, 3.103, 23.43], [2.563, 4.856, 23.061], [8.967, 8.981, 16.896], [1.31, 1.349, 21.474], [6.273, 3.172, 15.804], [5.795, 1.362, 16.153], [6.561, 4.85, 21.473], [8.857, 1.356, 18.158], [1.311, 4.849, 21.476], [10.477, 6.717, 19.9], [7.79, 4.668, 17.624], [3.709, -0.394, 23.48], [9.283, 1.348, 21.666], [2.801, -0.273, 19.311], [1.272, 6.6, 23.437], [1.267, -0.395, 23.431], [0.81, 7.8, 17.787], [6.21, 8.535, 19.129], [5.405, -0.174, 19.873], [10.399, -0.401, 21.956], [2.716, 6.114, 19.214], [5.928, 1.583, 18.12], [3.05, 2.106, 13.483], [1.815, 1.817, 10.303], [4.763, 1.229, 14.284], [4.548, 9.919, 13.397], [4.65, 5.739, 11.901], [3.232, 9.678, 15.373], [1.225, 0.37, 11.549], [1.522, 4.514, 19.428], [9.911, 6.112, 12.014], [5.597, 8.674, 14.497], [9.712, 6.586, 13.91], [7.336, 8.834, 15.718], [7.73, 3.723, 11.824], [10.459, 3.331, 19.767], [6.332, 7.161, 16.35], [0.57, 4.86, 14.798], [3.11, 0.381, 12.397], [2.697, 2.952, 19.105], [0.419, 7.516, 15.058], [1.068, 0.113, 16.823], [8.137, 5.808, 14.719], [1.141, 6.251, 16.384]]}, "run_times": ["melt and quench of 2 cells with the learned potential PET-MAD, 64 runs (168 atoms): 2,210 to 6,397 s each on 4 vCPUs (AMD EPYC, Intel Xeon).", "r²SCAN relaxation, 126 runs (168 atoms): 108 to 1,826 s each on 16 vCPUs (AMD EPYC, Intel Xeon).", "HSE06 single point, 4 runs (168 atoms): 455 to 894 s each on 16 vCPUs (AMD EPYC, Intel Xeon)."]}